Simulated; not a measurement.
{"title": "H• breaking the last Si–O back bond of (*O)SiF₃, from the O side, on amorphous SiO₂ with 4.1 F per nm² (after 2 HF), at site 1", "sort": "a radical's attack on the last back bond", "process": "chemical etching, by neutral molecules or atoms in a vacuum, with no ions, light or solvent", "equation": "(*O)SiF₃ + H(g) → *OH + SiF₃(g)", "notation": "A star marks an atom that is bound to the rest of the solid, a dot a dangling bond, and (g) one molecule or atom in the gas.", "surface": "amorphous SiO₂ with 4.1 F per nm². The surface had already been through (*O)₃SiF + HF(g) → (*O)₂SiF₂ + *OH. Then came (*O)₂SiF₂ + HF(g) → (*O)SiF₃ + *OH. Each earlier step gave the lowest such product that a search found, whatever its barrier. The values are those of this slab's site 1 alone, and a glass's other sites can differ widely, even with the same formula.", "molecules": ["H, hydrogen atom"], "series": [{"series": "A radical breaks one of a surface atom's bonds (the surface: amorphous SiO₂ with 4.1 F per nm²; the site: 1; the bond: to *O (a back bond); the atom's end groups: F₃; the atom's bonds to the solid: 1; the atom that the radical attacks: its neighbour; the earlier steps: 2 × HF)", "what_changes": "the etchant", "here": "H"}, {"series": "A radical breaks one of a surface atom's bonds (the etchant: H; the surface: amorphous SiO₂ with 4.1 F per nm²; the site: 1; the bond: to *O (a back bond); the atom's end groups: F₃; the atom's bonds to the solid: 1; the earlier steps: 2 × HF)", "what_changes": "the atom that the radical attacks", "here": "its neighbour"}, {"series": "A radical breaks one of a surface atom's bonds (the etchant: H; the atom's end groups: F₃; the atom's bonds to the solid: 1; the atom that the radical attacks: its neighbour; the earlier steps: 2 × HF; the kind of bond: one to the solid)", "what_changes": "the surface and its site", "here": "amorphous SiO₂ with 4.1 F per nm²; site 1; (*O)SiF₃; bond to *O (a back bond)"}, {"series": "A radical breaks one of a surface atom's bonds (the etchant: H; the surface: amorphous SiO₂ with 4.1 F per nm²; the site: 1; the atom's end groups at first: F; the atom that the radical attacks: its neighbour; the kind of bond: one to the solid; the earlier steps' gas: HF)", "what_changes": "the number of earlier steps on that atom", "here": "2, (*O)SiF₃, bond to *O (a back bond)"}], "method": {"slab": "The slab was cut from a glass that the learned potential PET-MAD-S 1.6 quenched from the melt, and that r²SCAN+rVV10 relaxed to zero stress. Its lower part is held, and the cut bonds there are capped with H or OH. That potential chose which silanols to condense, and annealed the top, and r²SCAN+rVV10 then chose among several forms. F took the place of every silanol's OH, and one Si bears two. For this record DFT relaxed all but the 34 held atoms of the slab's 99 (Si₂₉H₈O₅₄F₈), in a periodic cell of 12.05 by 12.04 Å at 91° (1.45 nm²) that is 25 Å high.", "dft": "Plane-wave PAW DFT, with a cutoff of 570 eV (around which the plane waves fade out), the Γ point alone, Gaussian smearing of 0.01 eV and a dipole correction. Each gas is one molecule in a box, at the same cutoff. Structures were converged on r²SCAN+rVV10's own forces, to 0.03 eV/Å unless a doubt says otherwise, by our optimiser, in which a learned potential only chooses the next point. Each energy is then a single point with a search for lower electronic states, magnetic ones included. The values in HSE06-D3(BJ), rev-vdW-DF2, RPBE and ωB97M-V are such single points on r²SCAN+rVV10's structures, and not those methods' own minima or saddles. RPBE has no dispersion term, so can put a state that dispersion binds, as it does a large adsorbed molecule, far too high.", "search": "Paths were searched with the potential PET-MAD (PET-MAD-S 1.6, learned from r²SCAN without spin), with D3(BJ) added. From 1 choice of reacting atoms it relaxed 112 poses with the bonds half made, tried to climb from 17 of them to saddles, and drove the bonds from 10 other starts, and found 7 paths, repeats included. 2 of the lowest paths were then tried in DFT. A path, or another reaction altogether, may exist. Beside those counts, a second search from 40 new starts, with another learned potential, offered DFT one further path. Paths that begin after some other reaction were refused. The lowest product was also sought by a second search, from new starts. In a further try DFT led the etchant to the bond along 5 open lines, which PET-MAD had helped to choose. On a line, one of the etchant's atoms was held near points 0.2 Å apart while the rest relaxed roughly, and was then let go. Saddles were sought freely from the humps of any line that ended as asked. Of 5 starts, 1 gave the step's new bonds with no other change, and none took the etchant to another atom or bond. That gave no whole path that could be used. The adsorbed complex was relaxed from a minimum that this try or an earlier search had met.", "zero_point_terms": "They are harmonic, from the vibrations of 7 atoms at and around the reacting bonds, with all the others held.", "warnings": "The optimiser's points go through the program's interface for dynamics, which can warn of a trajectory's energy whenever the search jumps to an unrelated structure. A real change of electronic state at a given structure shows against its single point, and is then listed as a doubt."}, "known_errors": ["For five abstractions of H from silanes and germane by H or Br atoms in the gas, whose measured activation energies are 0.03 to 0.22 eV, r²SCAN+rVV10 and HSE06-D3(BJ) gave no barrier, and CCSD(T) on r²SCAN+rVV10's paths was 67% too low, so all missed our mark. The highest step of one atom's removal didn't predict the measured activation energies of eight whole etches of Si and SiO₂, and missed our mark. Three of those, all by halogens or their atoms, had a stage for which no path to a stable product was found, and the other five were off by 0.8 eV on average (about 80%).", "In a random 44 steps with a whole barrier, a harder search from another seed moved that by a mean 0.04 eV (3%), and lowered no highest saddle by over 0.05 eV, but in two it found only a barrier 0.3 or 0.5 eV (5 or 48%) higher. Of eight with a partial or stray path, it lowered one by 1.05 eV (75% of those barriers' mean). Of 11 with no barrier, it gave a saddle in one. ", "Energies are electronic ones, extrapolated to no smearing, with no zero-point, thermal or entropy terms and no spin–orbit coupling. They hold for this slab and coverage, and the slab's size wasn't varied for this case.", "A surface that earlier steps prepared may not be in its lowest form. ", "So the lack of a path doesn't show that this step is hard."], "doubts": ["Semilocal DFT spreads an unpaired electron too widely, which usually lowers a radical's barriers, and can remove them.", "Some of these results are doubtful; see the notes after them."], "reacting_bonds": {"mechanism_searched": "The radical binds to O, and the bond parts. An attack on the bond's other atom is another step.", "where_the_product's_search_began": "directly", "bonds_to_form": ["O63–H100"], "bonds_to_break": ["Si74–O63"]}, "outcome": "No path for this step was found, so the barrier is unknown. The search ended thus: “The path has a hump, at which no saddle was found.” The product is the lowest that a separate search with the potential found, relaxed by DFT. One line along which DFT led the etchant did end with the step's bonds made and parted, though it gave no saddle that leads there. In r²SCAN+rVV10 its rough points rose by up to 1.86 eV, and its top lay at +1.82 eV from the reactants apart. So from that line's start the barrier is probably no higher than that rise.", "values": [{"quantity": "barrier", "definition": "No path was found.", "eV": null}, {"quantity": "adsorption energy", "definition": "The energy of the adsorbed complex less that of the reactants apart. It's negative where the gas binds, before it reacts. Only places near the reacting sites were searched.", "eV": {"r²SCAN+rVV10": -0.09, "HSE06-D3(BJ)": -0.05, "rev-vdW-DF2": -0.09, "RPBE": 0.07, "ωB97M-V": 0.02}, "agreement": "The slab's 4 methods with dispersion lie on both sides of zero, and span 0.11 eV. RPBE, without dispersion, has the opposite sign to r²SCAN+rVV10.", "zero_point_term_to_add_eV": {"r²SCAN+rVV10": 0.03}}, {"quantity": "reaction energy", "definition": "The energy of the products apart less that of the reactants apart. It's negative where the step releases energy.", "eV": {"r²SCAN+rVV10": 0.98, "HSE06-D3(BJ)": 0.98, "rev-vdW-DF2": 0.6, "RPBE": -0.01, "ωB97M-V": 1.1}, "agreement": "The slab's 4 methods with dispersion agree on the sign, and span 0.50 eV, or 51% of r²SCAN+rVV10's value.", "zero_point_term_to_add_eV": {"r²SCAN+rVV10": 0.21}}], "states": {"about": "All of these are r²SCAN+rVV10's, unless a key names another method. An atom's number is its place in the cell, and a bonded neighbour is any atom within about 1.3 times the sum of the covalent radii, which at a saddle can be a mere contact. Energies count from the surface before the step, with any arriving gas far away. Stiff vibrations are the harmonic ones above 1300 cm⁻¹, of the atoms around the reacting bonds alone. Atoms' moments are Hirshfeld's. A slab's gap and edges are those of the whole thin slab at its k-points, surface states and underside included, so they aren't the material's own. Where a molecule has no bound empty level, its LUMO is a state of its box. The dipole is the whole cell's, and is positive where its positive end is on top.", "in_order": [{"state": "the surface before the step", "is": "a minimum", "lengths_Å": {"Si74–O63": 1.6}, "bonded_neighbours_Å": {"O63": "Si74 1.60, Si48 1.61", "Si74": "F98 1.56, F96 1.57, F94 1.57, O63 1.60"}, "bader_charges_e": {"O63": -1.67, "Si74": 3.39}, "gap_eV": {"r²SCAN+rVV10": 6.56, "HSE06-D3(BJ)": 7.72}, "band_edges_from_the_vacuum_eV": {"r²SCAN+rVV10": {"highest_filled": -8.69, "lowest_empty": -2.13}, "HSE06-D3(BJ)": {"highest_filled": -9.66, "lowest_empty": -1.94}}, "dipole_e_Å": -0.73, "angles_deg": {"Si74–O63–Si48": 143}}, {"state": "the arriving gas", "is": "an atom of H", "bonded_neighbours_Å": {"H100": "none"}, "bader_charges_e": {"H100": 0.0}, "moments_muB": {"molecule": 1.0, "H100": 1.0}}, {"state": "the adsorbed complex", "is": "a minimum off the path, the lowest that was found with the gas whole, which may lie at another site", "energy_eV": -0.09, "lengths_Å": {"H100–Si45": 3.27, "H100–Si67": 3.38}, "bonded_neighbours_Å": {"Si45": "O59 1.61, O55 1.62, O38 1.64, O32 1.65", "Si67": "O76 1.61, O59 1.62, O61 1.62, O73 1.63", "H100": "none"}, "bader_charges_e": {"Si45": 3.35, "Si67": 3.36, "H100": 0.01}, "moments_muB": {"cell": 1.0, "H100": 0.88}, "gap_eV": {"r²SCAN+rVV10": 5.08, "HSE06-D3(BJ)": 6.63}, "dipole_e_Å": -0.72}, {"state": "the surface after the step", "is": "a minimum", "lengths_Å": {"O63–H100": 0.97}, "stiff_vibrations_per_cm": [3683], "bonded_neighbours_Å": {"O63": "H100 0.97, Si48 1.61", "H100": "O63 0.97"}, "bader_charges_e": {"O63": -1.47, "H100": 0.64}, "gap_eV": {"r²SCAN+rVV10": 6.5, "HSE06-D3(BJ)": 7.62}, "band_edges_from_the_vacuum_eV": {"r²SCAN+rVV10": {"highest_filled": -8.48, "lowest_empty": -1.98}, "HSE06-D3(BJ)": {"highest_filled": -9.41, "lowest_empty": -1.79}}, "dipole_e_Å": -0.57}, {"state": "the leaving gas", "is": "a molecule of SiF₃", "bonded_neighbours_Å": {"Si74": "F94 1.58, F98 1.58, F96 1.58"}, "bader_charges_e": {"Si74": 2.58}, "moments_muB": {"molecule": 1.0, "Si74": 0.78}, "homo_lumo_gap_eV": {"r²SCAN+rVV10": 3.09, "HSE06-D3(BJ)": 3.7}}]}, "structures": {"about": "Positions in Å of the reacting groups and the atoms that hold them, with the vacuum along +z. The minima and saddles are r²SCAN+rVV10's. The slab is periodic in its plane, so two bonded atoms may be printed a cell apart.", "the surface before the step": "Si48 7.52 2.56 11.96; O63 6.78 3.26 13.20; Si74 5.39 3.31 14.00; F94 4.49 2.09 13.61; F96 4.62 4.61 13.58; F98 5.61 3.37 15.54", "the surface after the step": "Si48 7.50 2.54 11.99; O63 6.69 3.15 13.24; H100 6.52 2.52 13.96"}, "notes_on_the_results": {"doubts": ["This is one patch of 1.5 nm² of one glass, whose sites differ from each other and from other patches'. It has strained small rings, and hollows about 5 Å deep. Its highest filled level lies at its back.", "One of the potential's lowest adsorbed complexes reacted as DFT relaxed it, by this step or another, so there may be a way with no barrier."]}, "run_times": ["search for the lowest product with the learned potential PET-MAD and D3(BJ), 3 runs (97 to 100 atoms): 278 to 592 s each on 16 vCPUs (AMD EPYC).", "r²SCAN+rVV10 relaxation, with the learned potential PET-MAD choosing the steps, 16 runs (95 to 100 atoms): 36 to 600 s each on 16 vCPUs (AMD EPYC, Intel Xeon, Intel Xeon 6975P-C).", "r²SCAN+rVV10 single point, with a search for lower electronic states, 16 runs (95 to 100 atoms): 47 to 160 s each on 16 vCPUs (AMD EPYC, AMD EPYC 9755, Intel Xeon, Intel Xeon 6975P-C).", "r²SCAN+rVV10 relaxation of a molecule in the DFT code, with the learned potential PET-MAD choosing the steps, 4 runs (1 to 4 atoms): 11 to 95 s each on 8 vCPUs (AMD EPYC, Intel Xeon).", "r²SCAN+rVV10 single point of a molecule in the DFT code, with a search for lower electronic states, 4 runs (1 to 4 atoms): 17 to 46 s each on 8 vCPUs (AMD EPYC, Intel Xeon).", "relaxations with the learned potential PET-MAD and D3(BJ) (99 atoms): 602 s on 8 vCPUs (AMD EPYC).", "search for the step's paths with the learned potential PET-MAD and D3(BJ) (100 atoms): 5,347 s on 16 vCPUs (AMD EPYC).", "starts for a second search with the learned potential PET-MAD and D3(BJ) (100 atoms): 522 s on 8 vCPUs (AMD EPYC).", "searches for saddles and their ends with a learned potential, and not DFT (100 atoms): 71 s on one shared H100.", "single points on a second search's paths with the learned potential PET-MAD and D3(BJ) (100 atoms): 99 s on 4 vCPUs (Intel Xeon).", "r²SCAN+rVV10 search for saddles and their ends in the DFT code, with the learned potential PET-MAD choosing the steps (100 atoms): 18,558 s on 16 vCPUs (Intel Xeon).", "first guesses at the step's saddles with the learned potential PET-MAD and D3(BJ) (100 atoms): 402 s on 16 vCPUs (AMD EPYC).", "relaxations with a learned potential, and not DFT (96 atoms): 25 s on one shared H100.", "checks of the proposed structures with the learned potential PET-MAD and D3(BJ) (100 atoms): 69 s on 8 vCPUs (AMD EPYC).", "rev-vdW-DF2 single point of a molecule in the DFT code, with a search for lower electronic states, 2 runs (1 to 4 atoms): 14 to 28 s each on 8 vCPUs (AMD EPYC).", "RPBE single point of a molecule in the DFT code, with a search for lower electronic states, 2 runs (1 to 4 atoms): 9 to 17 s each on 8 vCPUs (AMD EPYC).", "HSE06-D3(BJ) single point of a molecule in the DFT code, with a search for lower electronic states, 2 runs (1 to 4 atoms): 10 to 24 s each on 8 vCPUs (AMD EPYC).", "ωB97M-V single point of a molecule in the DFT code, with a search for lower electronic states, 2 runs (1 to 4 atoms): 30 to 35 s each on 8 vCPUs (AMD EPYC).", "rev-vdW-DF2 single point, with a search for lower electronic states, 4 runs (96 to 100 atoms): 47 to 76 s each on 16 vCPUs (AMD EPYC, AMD EPYC 9755, Intel Xeon, Intel Xeon 6975P-C).", "RPBE single point, with a search for lower electronic states, 4 runs (96 to 100 atoms): 24 to 55 s each on 16 vCPUs (AMD EPYC, AMD EPYC 9755, Intel Xeon 6975P-C).", "HSE06-D3(BJ) single point, with a search for lower electronic states (99 atoms): 268 s on 16 vCPUs (AMD EPYC 9755).", "ωB97M-V single point, with a search for lower electronic states (99 atoms): 315 s on 16 vCPUs (AMD EPYC).", "HSE06-D3(BJ) single point, with a search for lower electronic states, 3 runs (96 to 100 atoms): 13 to 14 s each on one H100.", "ωB97M-V single point, with a search for lower electronic states, 3 runs (96 to 100 atoms): 24 to 31 s each on one H100.", "r²SCAN+rVV10 force constants by finite differences in the DFT code, 4 runs (96 to 100 atoms): 128 to 1,050 s each on 16 vCPUs (AMD EPYC, Intel Xeon 6975P-C).", "r²SCAN+rVV10 force constants by finite differences in the DFT code, 2 runs (1 to 4 atoms): 32 to 203 s each on 8 vCPUs (AMD EPYC).", "search for open lines to the bond with the learned potential PET-MAD and D3(BJ) (100 atoms): 359 s on 16 vCPUs (AMD EPYC).", "r²SCAN+rVV10 search for a direct attack in the DFT code, with the learned potential PET-MAD choosing the steps, 5 runs (100 atoms): 801 to 3,444 s each on 16 vCPUs (AMD EPYC, AMD EPYC 9755, Intel Xeon 6975P-C)."]}